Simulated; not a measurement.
{"formula": "Mn3Pd12Ga", "space_group": "P4/mmm", "property": "relaxed structure and formation energy", "method": {"name": "r²SCAN", "program": "dft", "known_error": "On magnetic metals in our tests, it missed measured formation enthalpies by 0.08 eV per atom and volumes by 2% on average. Its competing phases and elements may have used any of our builds. Put on one zero, their energies agreed within 0.13 meV per atom in nine of ten, but about one magnetic run in fifty ended in another state."}, "notes": ["A learned potential took the relaxation's first steps, and DFT finished it. No distortion of lower symmetry was looked for, except any that an order of spins or orbitals brings, so the crystal may be unstable against one.", "The hull is built from a list of measured and predicted phases of these elements, in the same method. Most of those were relaxed by a learned potential and then loosely by DFT, which in a few left the potential's cell as it was.", "In our tests the cohesive energies of 22 transition metals missed by 0.4 eV per atom on average, and a compound carries its elements' errors in proportion.", "The states at the Fermi level are averaged over about 0.1 eV.", "A label such as Mn1 counts that element's sites, in the structure's order.", "Our list of phases has no other structure of this formula, so none was compared.", "r²SCAN can give a metal moments that are too large, or that the real one lacks, and can choose the wrong order."], "values": {"formation_energy_eV_per_atom": -0.383, "energy_above_hull_meV_per_atom": 17, "cohesive_energy_eV_per_atom": 4.24, "band_gap_eV": 0.0, "states_at_fermi_level_per_eV_per_atom": 0.88, "unenhanced_sommerfeld_coefficient_mJ_per_K2_per_mol_of_atoms": 2.06, "density_g_per_cm3": 10.6, "volume_Å3_per_atom": 14.79, "magnetic_order": "ferromagnetic", "kind_of_order_is_decided_in_this_method": true, "net_moment_μB_per_formula_unit": 14.79, "dimensions_of_bonding": 3, "is_polar": false, "nearest_neighbours_Å": {"Pd–Ga": 2.73, "Pd–Pd": 2.73, "Mn–Pd": 2.76}, "neighbours": {"Mn1 and Mn2": "12 Pd at 2.76 to 2.77 Å [cuboctahedron]", "Pd1, Pd3 and Pd4": "8 Pd at 2.76 to 2.77 Å and 4 Mn at 2.76 to 2.77 Å [cuboctahedron]", "Pd2": "8 Pd at 2.73 Å and 4 Ga at 2.76 Å [cuboctahedron]", "Pd5": "8 Pd (2 at 2.73, 4 at 2.76 and 2 at 2.77 Å), 2 Ga at 2.73 Å and 2 Mn at 2.76 Å [cuboctahedron]", "Ga": "12 Pd (8 at 2.73 and 4 at 2.76 Å) [cuboctahedron]"}, "shortest_distances_of_other_pairs_Å": {"Mn–Ga": 3.86, "Mn–Mn": 3.9, "Ga–Ga": 3.9}, "lowest_mixture_of_other_formulas": [{"formula": "MnPd3", "space_group": "I4/mmm", "share_of_atoms": 0.6, "formation_energy_eV_per_atom": -0.364, "structure_is_from": "the Materials Project"}, {"formula": "Pd13Ga5", "space_group": "C2/m", "share_of_atoms": 0.225, "formation_energy_eV_per_atom": -0.558, "structure_is_from": "the Materials Project"}, {"formula": "Mn3Pd11", "space_group": "Cmmm", "share_of_atoms": 0.175, "formation_energy_eV_per_atom": -0.321, "structure_is_from": "our own calculations"}], "energy_above_that_mixture_meV_per_atom": 17}, "structure": {"cell": {"a": 3.904, "c": 15.531}, "sites": [["Mn", "1a", 0, 0, 0], ["Mn", "2g", 0, 0, 0.2517], ["Pd", "1c", 0.5, 0.5, 0], ["Pd", "1d", 0.5, 0.5, 0.5], ["Pd", "2h", 0.5, 0.5, 0.2506], ["Pd", "4i", 0, 0.5, 0.1254], ["Pd", "4i", 0, 0.5, 0.3768], ["Ga", "1b", 0, 0, 0.5]], "relaxed_in": "r²SCAN", "before_relaxation": {"source": "a calculated one from the Alexandria database", "space_group": "P4/mmm", "cell": {"a": 3.935, "c": 15.58}, "sites": [["Mn", "1a", 0, 0, 0], ["Mn", "2g", 0, 0, 0.2509], ["Pd", "1c", 0.5, 0.5, 0], ["Pd", "1d", 0.5, 0.5, 0.5], ["Pd", "2h", 0.5, 0.5, 0.2504], ["Pd", "4i", 0, 0.5, 0.1253], ["Pd", "4i", 0, 0.5, 0.3758], ["Ga", "1b", 0, 0, 0.5]]}}, "notes_on_the_results": {"notes": ["The formation energy is relative to antiferromagnetic δ-Mn (lower in r²SCAN than its usual form), fcc Pd (ferromagnetic in r²SCAN, unlike the real metal; the moments lower that metal by about 10 meV per Pd atom) and α-Ga.", "The relaxed crystal is itself among the listed phases, one from Alexandria."]}, "run_times": {"relaxation_and_ground_state": ["The learned potential PET-OMat, first guess at the structure, which DFT may not use (16 atoms): 8 s on 4 vCPUs (AMD EPYC).", "r²SCAN single point, 4 runs (16 atoms, spin-polarised): from 20 s (32 k-points) to 40 s (196 k-points, light settings) on 4 vCPUs (Intel Xeon), summing to 2.1 min.", "r²SCAN single point, 16 runs (spin-polarised): from 8 s (16 atoms, 256 k-points, light settings) to 3.1 min (64 atoms, 64 k-points, light settings) on 16 vCPUs, summing to 14 min.", "r²SCAN relaxation, 4 runs (spin-polarised): from 14 s (16 atoms, 196 k-points, 5 steps) to 8.1 min (32 atoms, 576 k-points, 4 steps) on 16 vCPUs, summing to 11 min.", "r²SCAN single point with band energies (16 atoms, 1,152 k-points, bands at 111 k-points, spin-polarised): 55 s on 16 vCPUs (AMD EPYC).", "Together these used 7.2 vCPU-hours."]}}